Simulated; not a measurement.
{"material": "amorphous SiO₂/largely crystalline HfO₂ with an oxide layer of 50% Tb and 50% Zr", "family": "dipole layers between amorphous silica and largely crystalline hafnia", "design": {"dopant": "Zr", "codopant": "Tb", "share": 50}, "added_cations_1e14_per_cm2": {"Tb": 3.63, "Zr": 3.63}, "method": "Learned potentials made this structure. NEP89 quenched the two films, and PET-MAD relaxed them, and then, with every mass set to 25 u, melted the middle of the stack at 5000 K, held it at 3200 K for 4.5 ps, cooled it to 1400 K in 9 ps and then to 100 K, and relaxed it. r²SCAN in our DFT code at 500 eV (PAW, Γ point, dipole correction) then relaxed it for up to 12 steps, towards 0.12 eV/Å. Atoms tagged 0 stayed where the potentials put them, and those tagged 2 moved as one body. The undoped stacks' and crystalline oxides' values were calculated beforehand in our DFT code, with the same PAW files. A threshold shift is the vacuum step of a blank, which is the same stack with a layer of HfO₂, less this stack's. The learned potential is poor for open 4f shells, so it melted Y in place of Tb, and only the DFT relaxation tells the two apart. There Tb is trivalent, with its 4f electrons held in the core, so their levels are left out of the gap.", "check_against_measurements": "This method missed its check: for six elements, differences between mean shifts were 0.32 V off, where 0.25 was allowed and predicting no change gives 0.44. That supports a large change's direction, and not its size. The other quantities are unchecked. No measured shift was compared for Tb. No measured shift was compared for Zr.", "limits": "There is no silicon channel, gate metal or fixed charge, and the layer was put at the interface by hand. The potentials have no explicit long-range electrostatics. PET-MAD's energies favour large dipoles more than r²SCAN's do, so it probably exaggerates differences between layers. The slab's free faces can set its gap. The melt's height is fixed by an assumed volume for each oxide, which the added thickness mostly repeats.", "note": "This is one small glass. Its step scatters from glass to glass by 0.6 to 1.2 V, depending on the layer, so only the mean of many is a prediction. A state's shares are as our DFT code divides it among the atoms, and another division would give other shares.", "caution": "Some of these results are doubtful; see the notes after them.", "zero_of_the_shifts": "The blank only adds HfO₂ to HfO₂, which should shift nothing, yet its vacuum step lies 0.26 ± 0.05 V from that of the stack with no layer, for an unknown cause. So the zero of these shifts is unsure by about that much, and those from the blank were mostly more negative than the measured ones.", "threshold_shift_of_all_cells_V": {"mean": -0.348, "standard_error": 0.06, "cells": 125, "mean_from_the_stack_with_no_layer": -0.085}, "r2SCAN": {"vacuum_step_hafnia_less_silica_eV": -0.54, "slab_gap_eV": 4.15, "highest_filled_state_shares": {"O": 0.94, "Si": 0.02, "Hf": 0.02, "Tb": 0.01, "Zr": 0.01}, "lowest_empty_state_shares": {"O": 0.41, "Si": 0.0, "Hf": 0.54, "Tb": 0.0, "Zr": 0.05}, "threshold_shift_V": -0.755, "largest_force_left_eV_per_angstrom": 0.114, "dopants": {"Tb": {"effective_coordination_number": 5.58, "oxygen_bond_angstrom": 2.311, "share_of_its_oxygens_on_Si": 0.45, "share_of_its_oxygens_on_Hf": 0.55}, "Zr": {"effective_coordination_number": 5.56, "oxygen_bond_angstrom": 2.104, "share_of_its_oxygens_on_Si": 0.29, "share_of_its_oxygens_on_Hf": 0.62}}, "Si_O_Si_bridges": 42, "oxygens_on_one_Si": 12, "O_O_bonds": 0}, "structure_from_the_learned_potentials": {"cell_angstrom": [10.5, 10.5, 28.0], "elements": "O O Si O O O O Si O O O Si O O O Si O Si Si O O O O O O O Si O Si Si O O O Si O O Si O Si O Si O O O O Si O O Si O Si O O O O Si O O Si O O Si Si O O Si Si O Si Si O O O O Hf O O O O O O O O O Hf Hf O Hf Hf O O Hf O Hf O O O Hf O Hf Hf O O O O O O Hf Hf O O O Hf Hf O O Hf O Hf O O Hf O O O Hf O O O O Hf Hf O Hf O O O Hf O O O O Hf Hf Tb O Tb O O Tb O Zr O Zr Tb Zr O O O O O Zr O O O O", "tags": "1000100110000110010010110010011010101111100110011111001110000100111100112212111222122212111221121121212122212211121212112222122111122211211121211111111111111111111111", "positions_angstrom": [[6.381, 9.219, 9.925], [10.329, 9.98, 5.487], [3.38, 1.358, 6.19], [6.757, 5.049, 8.384], [0.812, 9.497, 9.944], [6.169, 8.656, 5.687], [4.841, 9.188, 7.869], [3.541, 8.676, 11.651], [6.46, 1.764, 18.838], [3.032, 5.545, 5.262], [8.821, 7.913, 5.563], [7.364, 7.682, 6.231], [7.902, 3.769, 6.415], [8.128, 7.555, 10.607], [3.168, 2.069, 10.42], [0.332, 0.782, 6.306], [10.494, 8.426, 7.596], [4.161, 2.109, 9.177], [10.331, 9.633, 8.685], [9.469, 2.91, 8.411], [9.11, 4.24, 10.687], [4.723, 3.605, 9.012], [4.941, 5.895, 10.251], [5.254, 0.894, 9.564], [10.488, 4.592, 6.707], [1.016, 7.548, 5.297], [10.192, 3.55, 9.721], [3.54, 8.05, 5.925], [9.413, 3.357, 6.851], [4.174, 5.726, 11.708], [9.967, 2.778, 12.969], [0.295, 0.471, 7.909], [0.417, 2.354, 10.515], [10.304, 8.426, 5.965], [3.28, 7.086, 11.728], [1.853, 0.997, 5.87], [0.71, 9.482, 11.555], [5.096, 5.696, 13.0], [3.307, 2.725, 11.914], [1.341, 7.12, 16.985], [0.474, 1.98, 12.096], [9.912, 2.078, 5.983], [6.963, 6.157, 5.927], [6.569, 4.029, 10.827], [0.802, 4.632, 9.178], [3.625, 4.202, 6.028], [1.872, 6.428, 7.428], [2.166, 9.305, 12.223], [7.706, 8.466, 9.324], [3.736, 9.252, 10.147], [5.783, 4.677, 9.613], [0.221, 0.365, 12.225], [3.558, 1.579, 7.797], [3.666, 2.724, 5.339], [3.312, 4.338, 11.706], [4.992, 9.777, 9.32], [4.632, 2.1, 12.632], [4.324, 0.111, 5.723], [2.386, 6.914, 5.944], [5.187, 4.408, 6.396], [7.48, 7.823, 7.83], [8.612, 8.152, 12.086], [4.714, 9.126, 6.268], [2.556, 3.998, 7.252], [10.229, 8.292, 11.964], [7.915, 3.776, 11.7], [1.685, 6.874, 15.309], [1.984, 2.212, 12.68], [6.7, 4.818, 6.773], [1.29, 4.928, 7.664], [8.28, 7.485, 13.496], [8.79, 9.665, 9.164], [6.478, 5.594, 22.673], [1.228, 8.348, 20.913], [9.955, 3.25, 17.21], [1.219, 5.62, 20.722], [9.995, 4.466, 19.028], [8.196, 9.804, 17.045], [10.05, 6.992, 18.802], [4.732, 8.35, 20.901], [4.73, 0.375, 20.716], [6.478, 0.344, 22.669], [4.625, 7.325, 17.073], [2.975, 5.595, 22.667], [9.98, 9.468, 21.21], [8.226, 1.631, 22.306], [2.985, 4.46, 19.009], [8.227, 6.88, 22.303], [1.21, 0.713, 18.607], [2.289, 8.452, 15.19], [1.186, 1.865, 16.724], [4.728, 1.633, 22.3], [4.726, 3.098, 20.911], [2.959, 8.458, 17.567], [6.443, 4.477, 19.062], [9.978, 8.033, 22.738], [6.485, 6.977, 18.802], [8.258, 5.916, 18.637], [6.476, 8.035, 22.725], [4.742, 0.614, 18.568], [4.727, 6.885, 22.295], [7.71, 2.182, 12.046], [6.475, 2.785, 22.734], [6.455, 9.718, 18.984], [1.224, 3.096, 20.91], [9.975, 5.591, 22.673], [8.234, 8.345, 20.913], [8.208, 0.664, 18.567], [9.973, 4.215, 21.203], [9.974, 2.783, 22.731], [6.354, 3.3, 15.186], [6.444, 6.086, 15.467], [6.472, 8.407, 17.319], [2.974, 4.216, 21.203], [9.94, 9.759, 19.037], [2.981, 8.034, 22.724], [4.719, 5.872, 18.623], [9.981, 0.342, 22.682], [8.337, 2.463, 14.193], [4.704, 4.511, 17.108], [2.975, 2.784, 22.73], [2.981, 9.467, 21.199], [8.233, 0.369, 20.725], [4.729, 5.62, 20.718], [2.943, 7.001, 18.955], [1.226, 1.631, 22.302], [2.982, 0.343, 22.667], [2.971, 1.776, 18.636], [1.272, 9.772, 17.19], [6.483, 8.837, 15.313], [6.532, 3.248, 17.364], [6.478, 4.216, 21.205], [8.224, 3.092, 20.91], [1.224, 6.882, 22.302], [8.205, 4.593, 17.171], [9.484, 3.653, 15.307], [8.225, 5.619, 20.721], [1.232, 5.756, 18.632], [9.988, 1.772, 18.727], [2.988, 9.772, 19.108], [1.223, 0.373, 20.721], [1.243, 4.406, 17.102], [6.484, 9.468, 21.2], [2.934, 3.236, 17.156], [4.421, 8.816, 14.688], [10.024, 8.946, 15.34], [6.328, 0.533, 11.979], [3.458, 0.301, 14.768], [8.304, 7.275, 16.99], [1.115, 0.095, 15.092], [0.332, 6.331, 14.72], [4.932, 5.102, 14.94], [8.168, 2.04, 16.994], [8.226, 9.602, 14.618], [8.628, 5.762, 14.895], [4.799, 1.777, 14.792], [3.528, 3.297, 15.138], [6.662, 0.812, 14.157], [7.95, 4.45, 13.154], [4.851, 1.912, 16.918], [9.372, 0.796, 14.673], [9.936, 8.51, 17.364], [7.988, 9.647, 12.396], [4.783, 9.218, 12.53], [4.608, 9.726, 17.071], [3.102, 6.107, 15.078]]}, "structure_after_r2SCAN": {"cell_angstrom": [10.5, 10.5, 28.0], "elements": "O O Si O O O O Si O O O Si O O O Si O Si Si O O O O O O O Si O Si Si O O O Si O O Si O Si O Si O O O O Si O O Si O Si O O O O Si O O Si O O Si Si O O Si Si O Si Si O O O O Hf O O O O O O O O O Hf Hf O Hf Hf O O Hf O Hf O O O Hf O Hf Hf O O O O O O Hf Hf O O O Hf Hf O O Hf O Hf O O Hf O O O Hf O O O O Hf Hf O Hf O O O Hf O O O O Hf Hf Tb O Tb O O Tb O Zr O Zr Tb Zr O O O O O Zr O O O O", "tags": "1000100110000110010010110010011010101111100110011111001110000100111100112212111222122212111221121121212122212211121212112222122111122211211121211111111111111111111111", "positions_angstrom": [[6.395, 9.208, 9.928], [10.329, 9.98, 5.487], [3.38, 1.358, 6.19], [6.757, 5.049, 8.384], [0.816, 9.464, 9.936], [6.169, 8.656, 5.687], [4.841, 9.188, 7.869], [3.546, 8.618, 11.661], [6.425, 1.64, 18.887], [3.032, 5.545, 5.262], [8.821, 7.913, 5.563], [7.364, 7.682, 6.231], [7.902, 3.769, 6.415], [8.138, 7.518, 10.596], [3.185, 2.045, 10.429], [0.332, 0.782, 6.306], [10.494, 8.426, 7.596], [4.169, 2.102, 9.18], [10.331, 9.633, 8.685], [9.469, 2.91, 8.411], [9.111, 4.203, 10.706], [4.723, 3.605, 9.012], [4.974, 5.862, 10.294], [5.262, 0.883, 9.549], [10.488, 4.592, 6.707], [1.016, 7.548, 5.297], [10.199, 3.531, 9.733], [3.54, 8.05, 5.925], [9.413, 3.357, 6.851], [4.191, 5.682, 11.742], [9.958, 2.712, 12.992], [0.295, 0.471, 7.909], [0.417, 2.333, 10.528], [10.304, 8.426, 5.965], [3.27, 7.028, 11.728], [1.853, 0.997, 5.87], [0.709, 9.436, 11.549], [5.099, 5.673, 13.044], [3.32, 2.671, 11.939], [1.332, 6.974, 17.015], [0.47, 1.932, 12.107], [9.912, 2.078, 5.983], [6.963, 6.157, 5.927], [6.584, 3.96, 10.817], [0.803, 4.613, 9.175], [3.625, 4.202, 6.028], [1.872, 6.428, 7.428], [2.165, 9.251, 12.214], [7.716, 8.45, 9.33], [3.77, 9.225, 10.171], [5.802, 4.652, 9.627], [0.21, 0.317, 12.204], [3.558, 1.579, 7.797], [3.666, 2.724, 5.339], [3.345, 4.284, 11.736], [5.005, 9.765, 9.325], [4.622, 2.025, 12.674], [4.324, 0.111, 5.723], [2.386, 6.914, 5.944], [5.187, 4.408, 6.396], [7.48, 7.823, 7.83], [8.621, 8.088, 12.095], [4.714, 9.126, 6.268], [2.556, 3.998, 7.252], [10.237, 8.236, 11.958], [7.919, 3.691, 11.708], [1.664, 6.76, 15.339], [1.983, 2.157, 12.677], [6.7, 4.818, 6.773], [1.29, 4.928, 7.664], [8.288, 7.388, 13.487], [8.79, 9.66, 9.164], [6.443, 5.472, 22.719], [1.193, 8.226, 20.959], [9.928, 3.119, 17.255], [1.185, 5.498, 20.768], [9.962, 4.34, 19.068], [8.178, 9.683, 17.088], [10.036, 6.869, 18.836], [4.697, 8.228, 20.947], [4.696, 0.252, 20.762], [6.444, 0.222, 22.715], [4.6, 7.197, 17.124], [2.941, 5.473, 22.713], [9.946, 9.346, 21.256], [8.192, 1.508, 22.352], [2.962, 4.33, 19.044], [8.192, 6.757, 22.349], [1.182, 0.58, 18.656], [2.216, 8.352, 15.219], [1.166, 1.724, 16.766], [4.693, 1.51, 22.346], [4.692, 2.976, 20.957], [2.933, 8.331, 17.62], [6.409, 4.354, 19.099], [9.943, 7.91, 22.784], [6.46, 6.852, 18.837], [8.233, 5.788, 18.681], [6.441, 7.913, 22.771], [4.716, 0.483, 18.611], [4.693, 6.762, 22.341], [7.717, 2.094, 12.025], [6.441, 2.663, 22.78], [6.431, 9.593, 19.027], [1.189, 2.973, 20.956], [9.94, 5.468, 22.719], [8.199, 8.222, 20.959], [8.179, 0.539, 18.617], [9.938, 4.092, 21.249], [9.94, 2.661, 22.777], [6.339, 3.183, 15.23], [6.408, 5.983, 15.495], [6.449, 8.284, 17.37], [2.94, 4.094, 21.249], [9.905, 9.631, 19.083], [2.946, 7.912, 22.77], [4.689, 5.747, 18.664], [9.946, 0.22, 22.728], [8.322, 2.354, 14.206], [4.675, 4.394, 17.139], [2.941, 2.662, 22.776], [2.946, 9.345, 21.245], [8.199, 0.247, 20.771], [4.694, 5.497, 20.764], [2.906, 6.877, 19.004], [1.191, 1.509, 22.348], [2.948, 0.221, 22.713], [2.944, 1.646, 18.673], [1.236, 9.636, 17.245], [6.473, 8.74, 15.361], [6.506, 3.119, 17.407], [6.443, 4.094, 21.251], [8.19, 2.969, 20.956], [1.19, 6.759, 22.348], [8.178, 4.469, 17.214], [9.437, 3.52, 15.355], [8.19, 5.497, 20.767], [1.207, 5.621, 18.674], [9.966, 1.646, 18.77], [2.956, 9.646, 19.152], [1.189, 0.25, 20.767], [1.22, 4.272, 17.146], [6.45, 9.345, 21.246], [2.912, 3.101, 17.198], [4.398, 8.597, 14.724], [9.983, 8.824, 15.382], [6.314, 0.442, 12.0], [3.48, 0.141, 14.79], [8.278, 7.15, 17.039], [1.111, -0.043, 15.129], [0.322, 6.207, 14.741], [4.922, 4.978, 14.966], [8.14, 1.906, 17.054], [8.209, 9.491, 14.662], [8.607, 5.657, 14.922], [4.789, 1.638, 14.837], [3.522, 3.166, 15.179], [6.664, 0.729, 14.171], [7.922, 4.348, 13.172], [4.827, 1.776, 16.958], [9.357, 0.684, 14.682], [9.903, 8.384, 17.413], [7.996, 9.571, 12.418], [4.779, 9.118, 12.571], [4.576, 9.597, 17.117], [3.112, 6.047, 15.077]]}, "notes_on_the_results": {"known_limit": "Where our DFT code holds a lanthanide's 4f shell in the core, it uses pslibrary's PAW files with an added f projector. That projector was set by agreement with VASP, so a repeat in VASP isn't wholly independent. "}, "run_times": ["melt and quench of 2 cells with the learned potential PET-MAD, 64 runs (166 atoms): 2,493 to 5,575 s each on 4 vCPUs (AMD EPYC, Intel Xeon).", "r²SCAN relaxation in our DFT code, 127 runs (166 atoms): 112 to 939 s each on 16 vCPUs (AMD EPYC, Intel Xeon).", "HSE06 single point in our DFT code, 4 runs (166 atoms): 434 to 899 s each on 16 vCPUs (AMD EPYC, Intel Xeon)."]}